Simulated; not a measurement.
{"formula": "SrAu2F8", "space_group": "I422", "property": "refractive index and optical absorption", "method": {"name": "r²SCAN by independent particles, moved to HSE06's gap, without excitons, local fields, phonons or spin–orbit coupling", "program": "dft", "known_error": "In our tests on 54 crystals with direct gaps over 1.2 eV, it missed the refractive index measured below the gap by 3% on average, while Abbe numbers were about a quarter too high, and absorption near the edge was often only half the measured."}, "notes": ["If p, d or f levels of Au form a band edge, spin–orbit coupling mixes them, which can brighten a weak or forbidden transition, though not one that parity forbids, and can shrink the spread between polarisations.", "If this gap lies between the filled and the empty d levels of Au, excitations within that shell can absorb light far below it.", "The onsets share the error of HSE06's gap. In our one test on a compound with trivalent Cu, Ag or Au, the mixed-valent AgO, HSE06's gap was a few tenths of an eV narrower than the measured one, though it often overstates other metals' gaps between d levels.", "Coordinates of k are in the reciprocal axes of the conventional cell.", "The remaining notes are on the crystal's structure and ground state.", "In our tests on compounds of Rh, Ir, Pd, Pt or Au with oxygen or a halogen, the gap in r²SCAN was typically 30 to 50% narrower than HSE06's, which may itself be too wide."], "caution": "Some of these results are doubtful; see the notes after them.", "values": {"refractive_index_at_long_wavelengths": 1.6, "electronic_permittivity": 2.57, "refractive_index_at_589_nm": 1.62, "refractive_index_at_589_nm_by_polarisation": {"across c": 1.59, "along c": 1.69}, "birefringence_at_long_wavelengths": 0.097, "birefringence_at_589_nm": 0.105, "abbe_number": 44, "onset_of_direct_absorption_at_1_per_μm_eV": 4.93, "onset_above_band_gap_eV": 0.55, "onset_of_direct_absorption_at_10_per_μm_eV": 6.69, "direct_absorption_at_589_nm_per_μm": 0, "efficiency_of_an_ideal_solar_cell_0.5_μm_thick_by_direct_absorption_percent": 0.0}, "structure": {"cell": {"a": 5.729, "c": 11.086}, "sites": [["Sr", "2a", 0, 0, 0], ["Au", "4d", 0, 0.5, 0.25], ["F", "16k", 0.164, 0.3244, 0.8726]], "relaxed_in": "r²SCAN", "starting_structure": "a calculated one, made by putting other elements into a structure from the Materials Project or the Crystallography Open Database and relaxing it with the learned potential PET-OMat"}, "ground_state": {"method": "r²SCAN", "program": "dft", "energy_above_hull_meV_per_atom": 7, "magnetic_order": "none"}, "notes_on_the_results": {"notes": ["Every transition is moved up by 1.65 eV, which makes the least direct gap 4.40 eV, as in HSE06. The band gap in HSE06 is 4.38 eV, and without phonons nothing is absorbed between the two.", "The transition across r²SCAN's least direct gap, at the zone-boundary point k = (0.5, 0.5, 0), is forbidden or nearly so: its Kane energy 2|p|²/m is under 0.01 eV. No transition at that point up to 3.0 eV higher has a mean Kane energy of 1 eV.", "Direct absorption that is under 1 per μm, but can still matter in a thick piece, begins at the least direct gap of 4.40 eV.", "Some polarisation reaches 1 per μm at 4.75 eV, and at 4.96 eV all of them do, a spread of 0.21 eV. By axis, it is first reached at 4.96 eV across c and 4.75 eV along c.", "Up to 11 eV, the mean ε₂, smoothed, has peaks of 0.24 at 5.1 eV, 1.6 at 6.9 eV, 8.5 at 8.0 eV and 0.74 at 8.8 eV.", "Spin–orbit coupling, which is left out, narrows the least direct gap by 0.06 eV, and may move the onsets by as much.", "In hindsight, the test on AgO probably shows no error of HSE06's.", "The remaining notes are on the crystal's structure and ground state.", "The crystal lies 7 meV per atom above another structure of this formula, one built by analogy with a form of BaAu₂F₈, in space group I-4."]}, "run_times": {"this_property": ["HSE06 single point with band energies (11 atoms, 75 k-points, bands at 4 k-points): 34 s on 16 vCPUs (AMD EPYC).", "r²SCAN single point with independent-particle optics, 2 runs (11 atoms, 5×5×5 k-mesh): 13 s (1 k-point for the optics, 24 empty bands) and 1.8 min (43 empty bands) on 4 vCPUs (AMD EPYC).", "Together these used 17 vCPU-minutes."]}}